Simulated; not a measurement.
{"property": "binding energies and charge levels of a defect pair", "host": "wurtzite GaN", "formula": "GaN", "space_group": "P6_3mc", "defect": "B on a site of Ga next to Mn on a site of Ga", "symbol": "B_Ga–Mn_Ga", "method": "The defects' values and the gaps are calculated by DFT, and not measured. The main ones are the hybrid HSE06's, with r²SCAN's beside them where those were obtained. The program is the DFT code, a plane-wave PAW code, at 420 eV, with one mean-value k-point in each supercell. In every functional the cell is held at r²SCAN's lattice, and the host's sites and the distances between them are r²SCAN's. At each charge r²SCAN relaxed many starts in the small cell (sites, bonds made or broken, spins and random moves), and the best of those in the main cell. HSE06 then relaxed the best few at the charges that might be stable, with further starts where a carrier might settle on one atom. Charged cells have Kumagai and Oba's correction (Phys. Rev. B 89, 195205), by our own code, with the static permittivity. Band edges are the perfect crystal's in the same functional, a hybrid's from a coarse mesh plus r²SCAN's change to a fine one, and they aren't shifted to the measured gap. As a check of the size, r²SCAN's lowest structures were relaxed again in the large cell. There is no spin–orbit coupling, dispersion term or vibrational energy. Each run's spin is collinear and fixed. Open shells with no net spin were tried only on dangling bonds in a covalent crystal, or where some moments had turned over by themselves. Holes on separate anions were mostly tried only with parallel spins, so their net spin is undecided.", "known_error": "Against 60 measured levels of pairs, most of them in Si and none a deep one in an oxide, this method's HSE06 missed by 0.09 eV on average and by at most 0.42, so close levels or spins may be in the wrong order, and 14 of the 60 came out metastable or at or beyond a band's edge. Against 18 measured binding energies HSE06 missed by 0.21 eV on average and by at most 0.74, nearly always binding too strongly. Other functionals' values weren't checked against measurements. Levels in wide-gap oxides and nitrides are probably less sure, since they move with the share of exact exchange. The large cell moved about 95% of r²SCAN's levels and bindings by 0.09 eV or less, though it tends to move a layered host's further. Searching 61 defects again, with three times the random moves, found a lower state in HSE06 for 5 of them, by 0.2 to 0.5 eV, and at 7 of 183 stable charges.", "definitions": "The two parts are nearest neighbours of their kinds of site, and an interstitial lies beside its partner or on an atom beside it. A binding energy is the separate parts' energy less the pair's, so it's positive where they attract. At a fixed charge the parts share it in the cheapest way that their counted states allow, which may leave a hole (h⁺) or an electron (e⁻) to the crystal. At a given Fermi level each has its own stable charge, and electrons come and go at that level. A neutral defect is the lowest of its neutral state and its charged ones with their carriers given to the crystal, at the band's edge or self-trapped. Each charge has the lowest sites, shape and spin that were found for it, so a level may join states on unlike sites. Levels are thermodynamic. Stable charges, structures and unlabelled values are HSE06's. A level at or just beyond an edge is of a localised state, and may lie inside the real gap, above all where HSE06's is too narrow. Another functional's values are for the same charges, from its own valence band, and may lie outside its own gap. They're left out where no such state was obtained in it, or its lowest isn't counted. A state isn't counted if a carrier has over 30% of its weight spread on the far half of the atoms, so shallow, hydrogen-like levels are missing, and such a donor or acceptor shows as charged across the gap. Nor is one in which the host breaks down at an extreme charge, by joining its anions with more holes than the parts bring or by further atoms leaving their sites, though most that have a milder charge's shape do count, as do most pairs with v_O at +2. Such states weren't searched in full. A state's energy is its cell's less the perfect cell's, with its electrons exchanged at the valence band's top and no reservoir for its atoms. Its nearest atoms are in Å from its middle. An atom's moment is the spin in its share of the cell, which can be a neighbour's dangling bond's. A small v is a vacancy.", "notes_with_values_in_HSE06_unless_they_name_another_method": [], "band_gap_eV": {"HSE06": 3.2, "r2SCAN": 2.35}, "binding_energies": {"at_fixed_charge": [{"reaction": "B_Ga(0) + Mn_Ga(+2) → B_Ga–Mn_Ga(+2)", "binding_eV": {"HSE06": 0.41, "r2SCAN": 0.37, "r2SCAN_in_the_large_cell": 0.38}}, {"reaction": "B_Ga(0) + Mn_Ga(+1) → B_Ga–Mn_Ga(+1)", "binding_eV": {"HSE06": 0.22, "r2SCAN": 0.2, "r2SCAN_in_the_large_cell": 0.21}}, {"reaction": "B_Ga(0) + Mn_Ga(0) → B_Ga–Mn_Ga(0)", "binding_eV": {"HSE06": 0.21, "r2SCAN": 0.21, "r2SCAN_in_the_large_cell": 0.21}}, {"reaction": "B_Ga(0) + Mn_Ga(-1) → B_Ga–Mn_Ga(-1)", "binding_eV": {"HSE06": 0.16, "r2SCAN": 0.16, "r2SCAN_in_the_large_cell": 0.14}}], "by_fermi_level_in_HSE06": [{"fermi_level": "the valence band's top", "reaction": "B_Ga(+1) + Mn_Ga(+2) + e⁻ → B_Ga–Mn_Ga(+2)", "binding_eV": {"HSE06": 0.37}}, {"fermi_level": "mid-gap", "reaction": "B_Ga(0) + Mn_Ga(0) → B_Ga–Mn_Ga(0)", "binding_eV": {"HSE06": 0.21}}, {"fermi_level": "the conduction band's bottom", "reaction": "B_Ga(0) + Mn_Ga(-1) → B_Ga–Mn_Ga(-1)", "binding_eV": {"HSE06": 0.16}}], "between_neutral_defects_in_HSE06": {"binding_eV": {"HSE06": 0.21}, "with_their_carriers_in_the_crystal": []}}, "stable_charges_in_HSE06": [2, 1, 0, -1], "charge_transition_levels": [{"transition": "(+2/+1)", "above_valence_band_eV": {"HSE06": 0.64, "r2SCAN": 0.56, "r2SCAN_in_the_large_cell": 0.57}, "below_conduction_band_in_HSE06_eV": 2.56}, {"transition": "(+1/0)", "above_valence_band_eV": {"HSE06": 0.87, "r2SCAN": 0.79, "r2SCAN_in_the_large_cell": 0.8}, "below_conduction_band_in_HSE06_eV": 2.33}, {"transition": "(0/-1)", "above_valence_band_eV": {"HSE06": 1.65, "r2SCAN": 1.47, "r2SCAN_in_the_large_cell": 1.49}, "below_conduction_band_in_HSE06_eV": 1.55}], "parts_alone": {"B_Ga": {"stable_charges_in_HSE06": [1, 0], "charge_transition_levels": [{"transition": "(+1/0)", "above_valence_band_eV": {"HSE06": 0.04, "r2SCAN": -0.42, "r2SCAN_in_the_large_cell": -0.44}, "below_conduction_band_in_HSE06_eV": 3.15}]}, "Mn_Ga": {"stable_charges_in_HSE06": [2, 1, 0, -1], "charge_transition_levels": [{"transition": "(+2/+1)", "above_valence_band_eV": {"HSE06": 0.44, "r2SCAN": 0.38, "r2SCAN_in_the_large_cell": 0.4}, "below_conduction_band_in_HSE06_eV": 2.76}, {"transition": "(+1/0)", "above_valence_band_eV": {"HSE06": 0.86, "r2SCAN": 0.81, "r2SCAN_in_the_large_cell": 0.8}, "below_conduction_band_in_HSE06_eV": 2.34}, {"transition": "(0/-1)", "above_valence_band_eV": {"HSE06": 1.6, "r2SCAN": 1.42, "r2SCAN_in_the_large_cell": 1.41}, "below_conduction_band_in_HSE06_eV": 1.6}]}}, "states": [{"method": "HSE06", "charge": 4, "stable_for_fermi_levels_eV": null, "net_spin_μB": 0, "structure": "One B lies 0.53 Å from a 4-fold site of Ga, with 3 N at 1.52 Å. One Mn lies on a 4-fold site of Ga, with 4 N at 1.59 to 1.77 Å. Those two atoms are 3.74 Å apart.", "energy_eV": {"HSE06": 3515.579}, "of_which_Kumagai_Oba_correction_eV": 2.182}, {"method": "HSE06", "charge": 3, "stable_for_fermi_levels_eV": null, "net_spin_μB": 1, "structure": "One B lies 0.53 Å from a 4-fold site of Ga, with 3 N at 1.52 to 1.53 Å. One Mn lies on a 4-fold site of Ga, with 4 N at 1.72 to 1.82 Å. Those two atoms are 3.67 Å apart. Its largest moments, in μB, are 1.92 on Mn and -0.66 on N. With opposed moments it may be a broken-symmetry stand-in, in which case the true spin state and the gaps to other spins may differ.", "energy_eV": {"HSE06": 3514.092}, "of_which_Kumagai_Oba_correction_eV": 1.197}, {"method": "HSE06", "charge": 2, "stable_for_fermi_levels_eV": [0.0, 0.64], "net_spin_μB": 2, "structure": "One B lies 0.52 Å from a 4-fold site of Ga, with 3 N at 1.53 Å. One Mn lies on a 4-fold site of Ga, with 4 N at 1.68 to 1.85 Å. Those two atoms are 3.64 Å apart. Its largest moments, in μB, are 2.11 on Mn.", "energy_eV": {"HSE06": 3513.347}, "of_which_Kumagai_Oba_correction_eV": 0.491, "nearest_atoms": ["B -1.03 -0.59 1.38", "Mn 1.03 0.59 -1.38", "N -2.00 0.37 0.71", "N -0.68 -1.92 0.71", "N -0.70 -0.41 2.86", "N 1.16 0.67 0.30", "N 2.51 -0.28 -2.01", "N 1.01 2.32 -2.01", "N -0.49 -0.28 -1.99"]}, {"method": "HSE06", "charge": 1, "stable_for_fermi_levels_eV": [0.64, 0.87], "net_spin_μB": 3, "structure": "One B lies on a 4-fold site of Ga, with 4 N at 1.65 to 1.67 Å. One Mn lies on a 4-fold site of Ga, with 4 N at 1.87 to 1.94 Å. Those two atoms are 3.15 Å apart. Its largest moments, in μB, are 3.11 on Mn.", "energy_eV": {"HSE06": 3513.982}, "of_which_Kumagai_Oba_correction_eV": 0.095, "nearest_atoms": ["B -0.76 -1.38 0.03", "Mn 0.76 1.38 -0.03", "N -2.12 -2.12 -0.53", "N 0.59 -2.14 -0.53", "N -0.70 0.20 -0.49", "N -0.76 -1.35 1.69", "N 2.34 0.55 -0.59", "N 0.82 1.43 1.84", "N 0.86 3.23 -0.59"], "next_state_found": {"method": "HSE06", "higher_by_eV": {"HSE06": 0.07}, "net_spin_μB": 3, "structure": "One B lies on a 4-fold site of Ga, with 4 N at 1.65 to 1.66 Å. One Mn lies on a 4-fold site of Ga, with 4 N at 1.86 to 1.95 Å. Those two atoms are 3.14 Å apart. Its largest moments, in μB, are 3.11 on Mn."}}, {"method": "HSE06", "charge": 0, "stable_for_fermi_levels_eV": [0.87, 1.65], "net_spin_μB": 4, "structure": "One B lies on a 4-fold site of Ga, with 4 N at 1.62 to 1.68 Å. One Mn lies on a 4-fold site of Ga, with 4 N at 1.98 to 2.00 Å. Those two atoms are 3.14 Å apart. Its largest moments, in μB, are 3.81 on Mn.", "energy_eV": {"HSE06": 3514.848}, "of_which_Kumagai_Oba_correction_eV": 0, "nearest_atoms": ["B -0.76 -1.37 0.02", "Mn 0.76 1.37 -0.02", "N -0.75 0.16 -0.50", "N -2.12 -2.15 -0.53", "N 0.60 -2.15 -0.53", "N -0.76 -1.36 1.70", "N 0.79 1.44 1.96", "N 0.87 3.26 -0.60", "N 2.43 0.49 -0.67"], "next_state_found": {"method": "HSE06", "higher_by_eV": {"HSE06": 0.06}, "net_spin_μB": 4, "structure": "One B lies on a 4-fold site of Ga, with 4 N at 1.63 to 1.67 Å. One Mn lies on a 4-fold site of Ga, with 4 N at 1.90 to 2.03 Å. Those two atoms are 3.11 Å apart. Its largest moments, in μB, are 3.82 on Mn."}}, {"method": "HSE06", "charge": -1, "stable_for_fermi_levels_eV": [1.65, 3.2], "net_spin_μB": 5, "structure": "One B lies on a 4-fold site of Ga, with 4 N at 1.58 to 1.70 Å. One Mn lies on a 4-fold site of Ga, with 4 N at 2.07 to 2.12 Å. Those two atoms are 3.13 Å apart. Its largest moments, in μB, are 4.55 on Mn.", "energy_eV": {"HSE06": 3516.494}, "of_which_Kumagai_Oba_correction_eV": 0.225, "nearest_atoms": ["B -0.79 -1.35 0.00", "Mn 0.79 1.35 0.00", "N -0.85 0.13 -0.56", "N -2.13 -2.18 -0.53", "N 0.60 -2.14 -0.54", "N -0.76 -1.36 1.70", "N 2.53 0.45 -0.65", "N 0.85 1.41 2.08", "N 0.84 3.34 -0.65"]}], "search": {"charges_tried": [-2, -1, 0, 1, 2, 3, 4], "r2SCAN_relaxations_in_the_small_cell": 363, "r2SCAN_relaxations_in_the_main_cell": 33, "HSE06_relaxations": 15}, "host_crystal": {"lattice": "relaxed in r²SCAN", "primitive_cell_Å": ["3.1830 0.0000 0.0000", "-1.5915 2.7566 0.0000", "0.0000 0.0000 5.1833"], "atoms_Å": ["Ga 0.0000 1.8377 0.0001", "Ga 1.5915 0.9189 2.5917", "N 0.0000 1.8377 1.9530", "N 1.5915 0.9189 4.5447"], "static_permittivity_in_r2SCAN_xx_yy_zz": [9.6, 9.6, 10.6], "supercells": {"small": {"atoms": 72, "nearest_image_Å": 9.9}, "main": {"atoms": 156, "nearest_image_Å": 12.6, "matrix": [[3, -1, 1], [-2, -3, 2], [1, -2, -2]], "k_point": [0.23, 0.27, 0.25]}, "large": {"atoms": 312, "nearest_image_Å": 16.4}}}, "run_times": ["search of many r²SCAN relaxations, four at a time, in the small cell, 9 runs (72 atoms): 838 to 2,340 s each on 16 vCPUs (AMD EPYC).", "r²SCAN relaxation, in the main cell, 38 runs: 49 to 395 s each on 8 vCPUs (AMD EPYC).", "HSE06 band edges, in the primitive cell (4 atoms): 11 s on 32 vCPUs (AMD EPYC).", "r²SCAN band edges, in the primitive cell, 2 runs (4 atoms): 6 to 9 s each on 32 vCPUs (AMD EPYC).", "HSE06 relaxation, in the main cell, 16 runs: 6 to 29 s each on one H100.", "r²SCAN relaxation, in the large cell: 58 s on 32 vCPUs (AMD EPYC).", "r²SCAN relaxation, in the large cell, 4 runs: 9 to 10 s each on one H100."]}